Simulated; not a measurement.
{"film": "amorphous InGaZnO₄", "defect": "one added Cl", "series": "Added Cl atoms in amorphous InGaZnO₄, from site to site", "method": "Plane-wave PAW DFT in our DFT code, at the one k-point (¼, ¼, ¼) and at the film's own fixed lattice. r²SCAN found the structures, with the middle of a smooth cutoff at 330 eV in the searches and then at 540 eV. HSE06, DD-PBE0 and HISS are single points at those structures, at 510 eV. DD-PBE0 has 1/ε∞ = 0.276 of exact exchange, by the film's calculated ε∞, and HISS is a double range-separated hybrid. An even number of electrons was relaxed without spin, and then tested for a lower magnetic state in r²SCAN, but not in the hybrids. \"HSE06, relaxed\" is no single point, but has each structure converged again in HSE06. At each charge DFT relaxed starting structures about the site. Where a first round of those gave a form of the wanted sort, with an even number of electrons, a learned potential proposed more. The lowest form of that sort was taken, which needn't be the lowest in the cell. Where hops were searched, it then settled, step by step, into any lower minimum that it reaches with its charge kept, either over less than 0.2 eV or, if that minimum is no hop away, by a way no higher than its lowest hop. The film wasn't annealed about it. Only the ion Cl⁻ was searched, between the film's atoms or in the place of an O that it pushes out. The first starts lay within about 3.5 Å of the chosen O, and were followed wherever they relaxed to. A formation energy has the Fermi level at the same method's conduction edge, counts Cl from ½Cl₂ at rest, and has Kumagai and Oba's correction for a charge's images. The edges are from a 2×2×2 mesh through Γ. Electrons that spread over more than a quarter of the atoms are the band's, and give no value. Atoms' charges and spins, lengths and harmonic wavenumbers are r²SCAN's, the last with all but the defect's own atoms held. A free energy adds the ideal gases, those atoms' modes and an O₂'s spin states, less the chosen O's three modes for each O of the film that those atoms include or replace, and no other change in the film's vibrations or edges. To see whether the glass itself had relaxed, each of r²SCAN's forms was undone and relaxed, which can miss a gain. A form one hop away wasn't, and may include one. It's the end of a hop that was recorded, and others may end lower. In, Ga and Zn count as bonded to O, F or N within 2.65, 2.35 and 2.5 Å, and to Cl within 0.35 more. Two anions are bonded within 2.1 Å, or 2.3 with Cl. A metal's count of O leaves out an added O₂. Its bond to O is broken or made if it passes that length by 0.15 Å on both sides. Coordinates are in Å from the middle of the defect's anions, or from the O that has most of a lone hole, as are a form's distances to the chosen site and to other forms. The film's change leaves out any atom that is added or taken out, with its bonds.", "film's_making": "The film is modelled by 8 cubic, periodic and stoichiometric cells of 168 atoms, with no surface and no hydrogen of their own. A learned potential cooled each from a melt, at 10 K/ps from 1,900 to 700 K, at no pressure. r²SCAN relaxed the cells to zero pressure, though a cube keeps a shear stress of about 1 GPa, and aged them: it put a vacancy (neutral, and +2) or a proton at each O, or a hydride beside each metal atom, relaxed, undid that and relaxed again, and kept any form that was over 0.04 eV lower with no O–O or metal–metal bond. A wider search can still find lower ones. A sputtered or ALD film isn't made so, and its structure may differ.", "known_errors": "At 30 sites of ten such defects in three compositions, r²SCAN's search was repeated with up to twice the starts and other random shakes. Of their 55 forms, 51 kept their energy within 0.05 eV. The other four differed by 0.3 to 0.5 eV (20 to 35% of r²SCAN's mean gap), two each way, so a search can miss a lower form. In cells four times as large, relaxed again in r²SCAN at the lower cutoff and with no new search, 55 formation energies moved by 0.13 eV, and 39 levels by 0.12 (root mean squares; both about 9% of that gap). Those of charged added O, of two holes and of two trapped electrons moved by up to 0.5. At the same structures, 16 r²SCAN levels differed in VASP by 0.04 eV, and 47 formation energies by 0.08 (root mean squares; 3 and 6% of that gap).", "lab_check": "No energy or level of this defect in an amorphous film was compared with a measurement, so those and their trends with composition are unchecked. In crystals, the enthalpies of making ZnCl₂, GaCl₃ and InCl₃ from their metals' oxides and Cl₂, with O₂ given off, were compared with measured ones, at 298 K and with r²SCAN's harmonic modes. HSE06's were 0.06 eV off for each Cl (a root mean square; 25% of these small enthalpies), within our bar of 0.2 eV, r²SCAN's 28%, DD-PBE0's 24% and HISS's 9%. HSE06's changes between metals were off by 12% of the measured changes, within our bar of 50%. None has dispersion, which would lower these open crystals, so errors may cancel there. HSE06's gap of amorphous InGaZnO₄ is 21% under measured ones, and DD-PBE0's and HISS's are 8 to 9% over.", "cell": {"atoms": "In24 Ga24 Zn24 O96", "side_Å": 12.93, "film's_density_g/cm³": 5.84}, "site": "cell 2, site 136, an O that was chosen at random, apart from its cell's others", "cell's_gap_eV": {"r²SCAN": 1.43, "HSE06": 2.58, "DD-PBE0": 3.53, "HISS": 3.49, "HSE06, relaxed": 2.64}, "calculated_static_permittivity_in_the_correction": 13.1, "charges": [{"charge": "−1", "starting_structures": "45", "it_is": "a chloride ion", "its_anions": [{"atom": "Cl", "its_metals_(and_how_many_O_each_has)": "Ga at 2.35 Å (4 O), Zn at 2.54 Å (4 O)", "Bader_charge_e": -0.67}], "from_the_chosen_site_Å": 2.67, "film's_change": {"furthest_move": "O by 0.99 Å", "move_over_0.5_Å": "2 O and 1 Zn", "bonds_made": "2 Ga–O and 2 Zn–O"}, "atoms_within_3.5_Å_xyz": "Cl 0.00 0.00 0.00; Ga -0.04 1.51 1.80; Zn 2.43 -0.73 -0.10; O -1.87 1.13 -1.90; O -0.49 -2.76 0.78; O 0.24 0.09 2.93; Ga 0.14 -2.80 -0.92; O 2.50 0.87 -1.33; O 0.19 2.96 -0.01; O 1.77 -1.94 -1.52; Ga 1.58 2.49 -1.18; O -1.80 2.05 1.71; Zn -2.11 -1.92 1.51; In -1.86 2.76 -0.51; O 3.10 0.15 1.45; O -3.35 -0.72 0.52", "its_own_atoms'_wavenumbers_cm⁻¹": [242, 190, 183], "formation_energy_eV": {"r²SCAN": -0.76, "HSE06": -0.58, "DD-PBE0": -1.02, "HISS": -1.01, "HSE06, relaxed": -0.62}, "of_which_the_images'_correction_in_r²SCAN_eV": 0.11, "to_add_for_a_free_energy_eV": {"against": "1 bar of Cl₂", "100 °C": 0.35}}], "note_on_the_runs": "A run of rough relaxations has up to four, with the time of all and the steps of the longest.", "run_times": ["rough r²SCAN relaxations of a search, in our DFT code, 14 runs (168 to 169 atoms): 65 to 1,085 s each on 4 vCPUs (AMD EPYC, Intel Xeon).", "relaxations with a learned potential, and not DFT (169 atoms): 9 s on one shared H100.", "r²SCAN relaxation and single point, in our DFT code, 3 runs (168 to 169 atoms): 148 to 192 s each on 8 vCPUs (AMD EPYC).", "single points in HSE06, DD-PBE0, HISS, with the search for lower states, in our DFT code, 2 runs (168 to 169 atoms): 45 to 55 s each on one H100.", "HSE06 relaxation and single point, in our DFT code (169 atoms): 31 s on one H100.", "r²SCAN force constants by finite differences, in our DFT code, 2 runs (168 to 169 atoms): 218 to 248 s each on 8 vCPUs (AMD EPYC).", "the molecule Cl₂ in each method, with its modes, in our DFT code (2 atoms): 143 s on 8 vCPUs (AMD EPYC).", "HSE06 relaxation and single point, in our DFT code (168 atoms): 28 s on one H200.", "single points in r²SCAN, HSE06, DD-PBE0, HISS, with the search for lower states, in our DFT code (168 atoms): 114 s on one H200.", "single points in HSE06, with the search for lower states, in our DFT code (168 atoms): 34 s on one H200."]}